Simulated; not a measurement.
{"material": "amorphous SiO₂/largely crystalline HfO₂ with an oxide layer of 75% Mg and 25% Ca", "family": "dipole layers between amorphous silica and largely crystalline hafnia", "design": {"dopant": "Mg", "codopant": "Ca", "share": 25}, "added_cations_1e14_per_cm2": {"Ca": 1.81, "Mg": 5.44}, "method": "Learned potentials made this structure. NEP89 quenched the two films, and PET-MAD relaxed them, and then, with every mass set to 25 u, melted the middle of the stack at 5000 K, held it at 3200 K for 4.5 ps, cooled it to 1400 K in 9 ps and then to 100 K, and relaxed it. r²SCAN at 500 eV (PAW, Γ point, dipole correction) then relaxed it for up to 12 steps, towards 0.12 eV/Å. Atoms tagged 0 stayed where the potentials put them, and those tagged 2 moved as one body. The undoped stacks' and crystalline oxides' values were calculated beforehand in the DFT code, with the same PAW files. A threshold shift is the vacuum step of a blank, which is the same stack with a layer of HfO₂, less this stack's.", "check_against_measurements": "This method missed its check: for six elements, differences between mean shifts were 0.32 V off, where 0.25 was allowed and predicting no change gives 0.44. That supports a large change's direction, and not its size. The other quantities are unchecked. No measured shift was compared for Ca.", "limits": "There is no silicon channel, gate metal or fixed charge, and the layer was put at the interface by hand. The potentials have no explicit long-range electrostatics. PET-MAD's energies favour large dipoles more than r²SCAN's do, so it probably exaggerates differences between layers. The slab's free faces can set its gap. The melt's height is fixed by an assumed volume for each oxide, which the added thickness mostly repeats.", "note": "This is one small glass. Its step scatters from glass to glass by 0.6 to 1.2 V, depending on the layer, so only the mean of many is a prediction. A state's shares are as the DFT code divides it among the atoms, and another division would give other shares.", "zero_of_the_shifts": "The blank only adds HfO₂ to HfO₂, which should shift nothing, yet its vacuum step lies 0.26 ± 0.05 V from that of the stack with no layer, for an unknown cause. So the zero of these shifts is unsure by about that much, and those from the blank were mostly more negative than the measured ones.", "threshold_shift_of_all_cells_V": {"mean": -0.391, "standard_error": 0.074, "cells": 128, "mean_from_the_stack_with_no_layer": -0.126}, "r2SCAN": {"vacuum_step_hafnia_less_silica_eV": -1.259, "slab_gap_eV": 4.321, "highest_filled_state_shares": {"O": 0.95, "Si": 0.02, "Hf": 0.01, "Mg": 0.02, "Ca": 0.0}, "lowest_empty_state_shares": {"O": 0.4, "Si": 0.0, "Hf": 0.6, "Mg": 0.0, "Ca": 0.0}, "threshold_shift_V": -0.36, "largest_force_left_eV_per_angstrom": 0.113, "dopants": {"Ca": {"effective_coordination_number": 4.69, "oxygen_bond_angstrom": 2.346, "share_of_its_oxygens_on_Si": 0.56, "share_of_its_oxygens_on_Hf": 0.56}, "Mg": {"effective_coordination_number": 4.24, "oxygen_bond_angstrom": 2.04, "share_of_its_oxygens_on_Si": 0.67, "share_of_its_oxygens_on_Hf": 0.54}}, "Si_O_Si_bridges": 40, "oxygens_on_one_Si": 16, "O_O_bonds": 0}, "structure_from_the_learned_potentials": {"cell_angstrom": [10.5, 10.5, 29.0], "elements": "O O O O O O Si Si O Si Si O Si Si O O O Si O O O O O Si O Si O O O O O O Si O O Si Si Si O Si O O O O Si O O O Si O O Si Si Si O Si O O O Si O Si O O O Si O O O Si O O O Hf O Hf O O Hf O O O O O Hf Hf O O O O O O Hf O Hf O O O O Hf O O O O O O Hf Hf Hf Hf O O Hf O O O Hf Hf O O O Hf O O O Hf Hf Hf O Hf O O O Hf Hf O O Hf O O O O O Hf Mg Ca O O Mg O O O O Mg Mg Mg O Mg Ca O", "tags": "0100101101011100000011111000011001011101100101010000111000100011111111112112211222121222121121121111222111121211222221222121222221211211121121111111111111111111", "positions_angstrom": [[6.141, 8.973, 7.712], [10.4, 2.965, 12.246], [9.391, 1.949, 9.471], [10.166, 5.298, 6.665], [0.94, 7.764, 10.3], [6.963, 2.756, 8.824], [8.33, 3.198, 9.616], [2.739, 1.3, 14.317], [1.742, 6.793, 5.893], [4.998, 8.56, 10.506], [8.683, 5.002, 7.272], [7.542, 7.781, 12.404], [8.954, 2.205, 12.246], [5.336, 8.691, 15.913], [5.403, 3.307, 6.866], [3.148, 7.397, 8.07], [1.824, 9.548, 8.394], [3.17, 6.574, 6.666], [3.683, 3.306, 8.844], [4.172, 9.455, 9.461], [6.553, 8.256, 10.142], [8.936, 0.672, 11.562], [8.968, 7.006, 10.349], [3.652, 3.085, 10.468], [4.401, 7.051, 10.7], [0.199, 6.823, 6.416], [8.494, 9.266, 6.988], [4.538, 7.1, 5.937], [6.724, 8.22, 5.416], [4.417, 1.735, 11.054], [1.853, 4.644, 13.072], [7.877, 6.436, 7.05], [0.592, 8.653, 8.982], [2.102, 3.156, 10.896], [10.077, 9.801, 9.465], [9.045, 0.435, 9.943], [10.408, 6.823, 11.134], [1.515, 5.771, 16.156], [7.638, 0.006, 9.226], [7.479, 7.172, 10.905], [1.476, 5.681, 17.875], [3.407, 5.007, 6.917], [8.854, 4.558, 8.845], [0.359, 5.28, 11.056], [5.357, 8.448, 6.354], [8.485, 2.12, 13.778], [4.016, 9.436, 6.696], [4.978, 9.549, 11.81], [8.147, 7.855, 6.206], [7.968, 3.675, 6.586], [6.979, 1.038, 6.878], [7.304, 10.127, 7.699], [4.562, 0.626, 12.266], [5.172, 5.635, 10.358], [8.44, 6.414, 14.468], [4.506, 4.257, 7.833], [0.11, 7.644, 7.818], [5.345, 5.358, 8.746], [8.5, 9.115, 14.189], [3.329, 9.028, 8.145], [9.567, 7.525, 5.438], [6.842, 2.643, 7.214], [8.063, 3.196, 11.228], [5.691, 0.724, 13.422], [6.099, 7.759, 17.049], [8.792, 7.672, 13.544], [4.444, 4.39, 11.07], [2.5, 0.227, 15.484], [6.686, 5.765, 10.921], [1.083, 4.027, 11.852], [1.414, 2.24, 14.593], [3.041, 0.58, 12.898], [10.404, 3.624, 23.582], [3.283, 9.499, 18.316], [10.373, 7.786, 19.734], [10.402, 10.314, 22.057], [5.153, 9.196, 21.769], [8.607, 5.042, 18.016], [5.159, 6.481, 19.497], [5.152, 6.474, 21.57], [5.153, 3.944, 21.76], [6.901, 3.624, 23.579], [5.639, 2.322, 17.332], [8.652, 9.199, 21.764], [5.344, 1.489, 19.301], [6.902, 5.062, 22.05], [10.405, 6.43, 23.522], [10.4, 1.18, 23.534], [10.406, 2.59, 19.498], [1.652, 9.194, 21.765], [10.437, 5.288, 19.876], [3.319, 5.416, 19.917], [1.652, 7.722, 23.154], [3.366, 0.223, 19.98], [0.94, 1.505, 16.449], [8.654, 3.949, 21.768], [8.511, 0.123, 17.908], [2.944, 5.012, 16.015], [5.087, 5.184, 17.966], [6.998, 9.252, 18.267], [5.16, 1.223, 21.573], [8.653, 6.476, 21.567], [3.4, 8.87, 23.584], [6.979, 0.093, 19.947], [3.594, 7.891, 19.441], [1.574, 8.381, 17.951], [6.696, 4.06, 17.77], [1.653, 2.475, 23.158], [8.636, 6.576, 19.438], [5.152, 7.723, 23.156], [1.726, 2.971, 17.731], [6.959, 4.511, 15.887], [10.405, 5.06, 22.05], [3.403, 6.427, 23.526], [1.657, 6.471, 21.568], [10.401, 8.871, 23.581], [3.402, 10.308, 22.056], [10.267, 9.3, 18.264], [6.902, 6.43, 23.525], [6.903, 8.872, 23.582], [8.654, 1.229, 21.573], [1.93, 1.804, 19.56], [1.654, 3.942, 21.764], [8.703, 8.048, 17.916], [3.404, 3.621, 23.581], [3.404, 5.06, 22.051], [8.652, 7.726, 23.152], [5.154, 2.476, 23.155], [3.405, 1.179, 23.525], [8.731, 1.406, 19.504], [1.649, 1.222, 21.576], [6.808, 7.809, 19.633], [5.164, 10.265, 18.22], [6.903, 10.314, 22.058], [10.434, 4.125, 18.036], [10.271, 10.485, 19.913], [6.876, 5.307, 19.903], [8.653, 2.476, 23.159], [0.262, 4.726, 16.023], [1.743, 0.448, 18.092], [6.907, 1.182, 23.533], [3.705, 2.706, 19.361], [7.128, 2.624, 19.331], [1.667, 6.836, 19.506], [5.451, 1.461, 15.473], [8.968, 4.174, 14.822], [0.074, 10.128, 16.307], [6.227, 10.103, 15.876], [2.812, 3.938, 14.475], [5.636, 7.912, 14.537], [1.286, 7.144, 15.446], [9.682, 2.437, 16.827], [3.796, 8.786, 16.416], [6.74, 6.422, 15.44], [3.312, 4.277, 17.963], [1.783, 8.904, 15.775], [3.926, 2.351, 14.673], [6.533, 9.325, 13.413], [8.567, 0.399, 15.44], [10.139, 7.393, 12.642]]}, "structure_after_r2SCAN": {"cell_angstrom": [10.5, 10.5, 29.0], "elements": "O O O O O O Si Si O Si Si O Si Si O O O Si O O O O O Si O Si O O O O O O Si O O Si Si Si O Si O O O O Si O O O Si O O Si Si Si O Si O O O Si O Si O O O Si O O O Si O O O Hf O Hf O O Hf O O O O O Hf Hf O O O O O O Hf O Hf O O O O Hf O O O O O O Hf Hf Hf Hf O O Hf O O O Hf Hf O O O Hf O O O Hf Hf Hf O Hf O O O Hf Hf O O Hf O O O O O Hf Mg Ca O O Mg O O O O Mg Mg Mg O Mg Ca O", "tags": "0100101101011100000011111000011001011101100101010000111000100011111111112112211222121222121121121111222111121211222221222121222221211211121121111111111111111111", "positions_angstrom": [[6.141, 8.973, 7.712], [10.434, 2.963, 12.224], [9.391, 1.949, 9.471], [10.166, 5.298, 6.665], [0.982, 7.755, 10.273], [6.963, 2.756, 8.824], [8.333, 3.198, 9.616], [2.92, 1.419, 14.339], [1.742, 6.793, 5.893], [5.032, 8.579, 10.503], [8.683, 5.002, 7.272], [7.631, 7.809, 12.398], [8.975, 2.232, 12.251], [5.544, 8.85, 15.925], [5.403, 3.307, 6.866], [3.148, 7.397, 8.07], [1.824, 9.548, 8.394], [3.17, 6.574, 6.666], [3.683, 3.306, 8.844], [4.172, 9.455, 9.461], [6.59, 8.269, 10.143], [8.927, 0.692, 11.569], [9.005, 7.001, 10.331], [3.69, 3.093, 10.468], [4.435, 7.069, 10.702], [0.199, 6.823, 6.416], [8.494, 9.266, 6.988], [4.538, 7.1, 5.937], [6.724, 8.22, 5.416], [4.476, 1.754, 11.028], [1.851, 4.691, 13.064], [7.877, 6.436, 7.05], [0.592, 8.653, 8.982], [2.151, 3.15, 10.926], [10.077, 9.801, 9.465], [9.046, 0.437, 9.949], [10.453, 6.808, 11.1], [1.709, 5.926, 16.148], [7.638, 0.006, 9.226], [7.523, 7.188, 10.904], [1.683, 5.86, 17.864], [3.407, 5.007, 6.917], [8.854, 4.558, 8.845], [0.386, 5.262, 11.015], [5.357, 8.448, 6.354], [8.546, 2.185, 13.8], [4.016, 9.436, 6.696], [5.041, 9.586, 11.792], [8.147, 7.855, 6.206], [7.968, 3.675, 6.586], [6.979, 1.038, 6.878], [7.304, 10.127, 7.699], [4.656, 0.665, 12.248], [5.2, 5.651, 10.357], [8.582, 6.499, 14.478], [4.506, 4.257, 7.833], [0.11, 7.644, 7.818], [5.345, 5.358, 8.746], [8.657, 9.196, 14.124], [3.329, 9.028, 8.145], [9.567, 7.525, 5.438], [6.842, 2.643, 7.214], [8.079, 3.208, 11.228], [5.82, 0.792, 13.361], [6.319, 7.933, 17.065], [8.908, 7.73, 13.514], [4.476, 4.402, 11.069], [2.759, 0.406, 15.575], [6.715, 5.787, 10.921], [1.114, 4.033, 11.844], [1.574, 2.334, 14.596], [3.16, 0.639, 12.941], [10.62, 3.827, 23.591], [3.489, 9.679, 18.316], [10.591, 7.967, 19.743], [10.618, 10.518, 22.065], [5.369, 9.399, 21.778], [8.811, 5.212, 18.038], [5.368, 6.662, 19.504], [5.368, 6.677, 21.579], [5.369, 4.148, 21.769], [7.117, 3.828, 23.588], [5.818, 2.486, 17.329], [8.868, 9.403, 21.772], [5.545, 1.658, 19.302], [7.118, 5.266, 22.059], [10.621, 6.634, 23.53], [10.616, 1.384, 23.542], [10.61, 2.772, 19.505], [1.868, 9.398, 21.774], [10.668, 5.476, 19.877], [3.529, 5.597, 19.913], [1.868, 7.925, 23.162], [3.578, 0.408, 19.983], [1.124, 1.664, 16.475], [8.869, 4.153, 21.776], [8.727, 0.276, 17.921], [3.121, 5.138, 15.974], [5.298, 5.37, 17.957], [7.206, 9.415, 18.304], [5.376, 1.427, 21.581], [8.868, 6.68, 21.576], [3.616, 9.074, 23.593], [7.197, 0.274, 19.958], [3.816, 8.073, 19.435], [1.786, 8.553, 17.964], [6.893, 4.22, 17.789], [1.868, 2.679, 23.167], [8.85, 6.749, 19.447], [5.368, 7.927, 23.165], [1.925, 3.138, 17.737], [7.16, 4.627, 15.908], [10.621, 5.264, 22.059], [3.619, 6.631, 23.534], [1.873, 6.675, 21.576], [10.617, 9.075, 23.589], [3.618, 10.512, 22.064], [10.475, 9.468, 18.287], [7.118, 6.634, 23.533], [7.119, 9.076, 23.591], [8.87, 1.432, 21.581], [2.136, 1.975, 19.567], [1.87, 4.146, 21.772], [8.908, 8.208, 17.942], [3.62, 3.825, 23.59], [3.62, 5.264, 22.06], [8.868, 7.93, 23.161], [5.37, 2.68, 23.163], [3.621, 1.383, 23.534], [8.945, 1.583, 19.506], [1.865, 1.425, 21.584], [7.015, 7.981, 19.66], [5.381, 10.432, 18.232], [7.119, 10.518, 22.066], [10.641, 4.31, 18.053], [10.485, 10.672, 19.923], [7.078, 5.483, 19.909], [8.869, 2.68, 23.168], [0.447, 4.892, 16.033], [1.928, 0.611, 18.114], [7.123, 1.385, 23.542], [3.912, 2.881, 19.361], [7.332, 2.786, 19.327], [1.888, 7.015, 19.502], [5.646, 1.633, 15.422], [9.16, 4.262, 14.832], [0.286, 10.273, 16.309], [6.416, 10.266, 15.849], [2.951, 4.074, 14.42], [5.809, 8.04, 14.561], [1.516, 7.3, 15.43], [9.869, 2.597, 16.854], [4.011, 8.928, 16.446], [6.907, 6.542, 15.478], [3.528, 4.446, 17.949], [1.992, 9.064, 15.793], [4.105, 2.503, 14.599], [6.678, 9.42, 13.376], [8.762, 0.463, 15.432], [10.226, 7.403, 12.598]]}, "run_times": ["melt and quench of 2 cells with the learned potential PET-MAD, 64 runs (160 atoms): 2,763 to 6,867 s each on 4 vCPUs (AMD EPYC).", "r²SCAN relaxation, 128 runs (160 atoms): 96 to 1,149 s each on 16 vCPUs (AMD EPYC, Intel Xeon).", "HSE06 single point, 4 runs (160 atoms): 396 to 776 s each on 16 vCPUs (AMD EPYC, Intel Xeon)."]}